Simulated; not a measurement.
{"formula": "CsBaF3", "space_group": "C2/c", "property": "refractive index and optical absorption", "method": {"name": "r²SCAN by independent particles, moved to HSE06's gap, without excitons, local fields, phonons or spin–orbit coupling", "program": "dft", "known_error": "In our tests on 54 crystals with direct gaps over 1.2 eV, it missed the refractive index measured below the gap by 3% on average, while Abbe numbers were about a quarter too high, and absorption near the edge was often only half the measured."}, "notes": ["The onsets rest on HSE06's gap, which is too narrow in such halides, and leave out excitons, which lower a real edge and so take back part of that error. In our tests on five, that gap lay from 1.5 eV under the measured edge of absorption to 0.3 above it.", "The remaining notes are on the crystal's structure and ground state.", "The gap of a halide in r²SCAN is typically 25 to 35% too narrow, by our tests."], "caution": "Some of these results are doubtful; see the notes after them.", "structure": {"cell": {"a": 12.211, "b": 7.053, "c": 12.137, "beta": 108.76}, "sites": [["Cs", "8f", 0.1344, 0.2194, 0.633], ["Ba", "4c", 0.25, 0.25, 0], ["Ba", "4e", 0, 0.2578, 0.25], ["F", "8f", 0.0758, 0.2238, 0.0757], ["F", "8f", 0.148, 0.4802, 0.8358], ["F", "8f", 0.1613, 0.0213, 0.3562]], "relaxed_in": "r²SCAN", "starting_structure": "a calculated one from the Alexandria database"}, "values": {"refractive_index_at_long_wavelengths": 1.48, "electronic_permittivity": 2.19, "refractive_index_at_589_nm": 1.49, "birefringence_at_long_wavelengths": 0.003, "birefringence_at_589_nm": 0.003, "abbe_number": 80, "onset_of_direct_absorption_at_1_per_μm_eV": 8.04, "onset_above_band_gap_eV": 0.46, "onset_of_direct_absorption_at_10_per_μm_eV": 9.07, "direct_absorption_at_589_nm_per_μm": 0, "efficiency_of_an_ideal_solar_cell_0.5_μm_thick_by_direct_absorption_percent": 0.0}, "ground_state": {"method": "r²SCAN", "program": "dft", "energy_above_hull_meV_per_atom": 59, "magnetic_order": "none"}, "notes_on_the_results": {"notes": ["Every transition is moved up by 1.17 eV, which makes the least direct gap 7.59 eV, as in HSE06. That is also its band gap.", "The transition across r²SCAN's least direct gap, at Γ, is weak: its Kane energy 2|p|²/m is 0.05 eV, as a mean over polarisations. The first transition at that point whose mean Kane energy is 1 eV or more lies 0.43 eV higher.", "Direct absorption that is under 1 per μm, but can still matter in a thick piece, begins at the least direct gap of 7.59 eV.", "The polarisations' onsets lie close together: their spread, from where one reaches 1 per μm to where all do, is 0.07 eV.", "Up to 15 eV, the mean ε₂, smoothed by 0.1 eV, has peaks of 2.4 at 10.6 eV, 2.0 at 13.5 eV and 3.5 at 14.8 eV.", "Spin–orbit coupling, which is left out, narrows the band gap by 0.09 eV, and may move the onsets by as much.", "The remaining notes are on the crystal's structure and ground state.", "Learned potentials relaxed some other structures of this formula and put them higher, and DFT didn't calculate them, so one may still be lower."]}, "run_times": {"this_property": ["HSE06 single point with band energies (20 atoms, 15 k-points, bands at 5 k-points): 12 s on 16 vCPUs (AMD EPYC).", "r²SCAN single point with independent-particle optics (20 atoms, 32 k-points, 198 bands, k·p interpolation between the k-points): 4.3 min on 4 vCPUs (Intel Xeon).", "r²SCAN single point with independent-particle optics (20 atoms, 32 k-points, 1 k-point for the optics, 77 empty bands): 64 s on 4 vCPUs (Intel Xeon).", "Together these used 25 vCPU-minutes."]}}